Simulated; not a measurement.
{"property": "hyperfine couplings of a paramagnetic defect, as ESR and ENDOR would see them", "host": "β-Ga₂O₃", "formula": "Ga2O3", "defect": "Zn on a site of Ga next to Zn on a site of Ga", "symbol": "Zn_Ga–Zn_Ga", "charge": -1, "spin_S": "1/2", "lies_on": "site 1 of Ga's 2 kinds (4 O at a mean 1.84 Å in the crystal) and site 1 of Ga's 2 kinds (4 O at a mean 1.84 Å in the crystal)", "method": "Every coupling is calculated by DFT, and not measured, in the plane-wave PAW program VASP 6.6.1 (a patched build), with the tensors as in Szász, Hornos, Marsman and Gali (Phys. Rev. B 88, 075202). Each is under its method's name: the screened hybrid HSE06; DD-PBE0, an unscreened hybrid with a share of 1/ε∞ = 0.265 of exact exchange (with ε∞ from r²SCAN in our DFT code); the meta-GGA r²SCAN; or the GGA PBEsol. With less exact exchange a trapped carrier tends to spread further. The cell has 170 sites, on r²SCAN's lattice from our DFT code, with the Γ point alone, a cutoff of 405 eV and the PAW files Ga_d_GW, O and Zn_GW. The starting structure and the spin came from an earlier search over sites, shapes and spins, in r²SCAN and HSE06 in our DFT code. HSE06 relaxed it at that spin, aiming at forces under 0.05 eV/Å. Each method was then made self-consistent at that one structure and spin, from HSE06's orbitals. The contact term includes VASP's perturbative term for the core's polarisation at O, which VASP finds with a GGA's potential in every method. It leaves out the frozen core's polarisation at Ga and Zn. The calculation is scalar-relativistic, with no spin–orbit coupling, and so has no g shift and no orbital term. It has no vibrations either. Nuclear spins, moments and abundances are from EasySpin's table, after Stone (IAEA INDC(NDS)-0658 and 0650). For Zn the quadrupole moment is from Stone's later table (INDC(NDS)-0833).", "lab_check": "For nuclei other than transition-metal guests' own, the method passed its check against 73 measured couplings of 45 centres: HSE06's median error in a coupling's size was 7%, with 65 within 30%. DD-PBE0's was 7%, r²SCAN's 10% and PBEsol's 19%. HSE06's median error in 16 measured quadrupole couplings' sizes was 8%, and 58 of 71 centres had the point group of their source's model. Signs weren't checked, and many of the measured values were read from abstracts or from others' tables. Another 8 measured centres have no finished calculation.", "known_error": "In tests in HSE06 on a few centres, the largest coupling of the atom with the most spin changed by up to 7% in a cell twice as large (5 centres, in SiC, AlN, Si₃N₄ and HfO₂), by up to 3% with a higher cutoff and finer grids (9 centres), and by under 1% when relaxed further (10). In the first two of those tests, weaker couplings changed by up to 11% and 6%. All of those were at the Γ point. For five more centres in smaller cells of InGaZnO₄, In₂O₃ and ZnO, three of them at a mean-value point, the higher cutoff and finer grids changed none by over 4%. In narrower gaps the spin reaches further, and the errors are larger: for Se⁺ in Si, in PBEsol, 512 sites on a mesh changed the nearest Si's coupling by about 20%, and a weaker one by over a factor of two. Each PAW file was tested on a few small radicals or free ions, against all-electron X2C in PySCF in the same functional, with the coupling's operator by our own code. Each isotope below has VASP's error in a for the worst test with s-like spin, and for the worst with pure p or d spin, whose a comes from polarisation alone, where there was such a test. Those errors are percentages of the all-electron HSE06 value, and a positive one lies on the side away from zero. With p or d spin, much of r²SCAN's and PBEsol's difference from HSE06 in a is this error in the core's treatment, so b and the atoms' spins compare the functionals more fairly. The field gradients weren't tested in that way. Quadrupole couplings of B, Zn, Ga, Ge and In may be somewhat off. Searching 61 defects again, with three times the random moves, found a lower state at 7 of their 183 stable charges (4%).", "definitions": "Couplings are for H = S·A·I, with the state's whole spin S, and include the sign of the isotope's magnetic moment. The isotropic part a is the contact term. The axial part b is half of the dipolar principal value of largest size, so an axial tensor has a + 2b along its axis and a − b across it. At g = 2, 28.0 MHz splits a line by 1 mT. Vzz is the electric field gradient's principal value of largest size, and η is |Vxx − Vyy|/|Vzz|. In the methods other than HSE06, b and Vzz are from the principal values whose axes lie nearest to HSE06's. An atom's spin is the net spin, in electrons, of all the space that is nearer to it than to any other atom, so a vacancy's is shared among its neighbours. The parts by angular momentum are those within its PAW sphere, which misses much of a diffuse orbital and can take in some of a neighbour's. Places are in Å from the defect's middle. They and the axes are in the Cartesian frame of the primitive cell below. A small v is a vacancy.", "structure_in_HSE06": {"in_words": "One Zn lies on a 4-fold site of Ga, with 4 O at 1.89 to 1.99 Å. One Zn lies on a 4-fold site of Ga, with 4 O at 1.89 to 1.99 Å. Those two atoms are 3.15 Å apart.", "atoms_as_element_x_y_z_spin": ["Zn 0.00 1.57 0.00 0.01", "Zn 0.00 -1.57 0.00 0.01", "O -0.41 1.52 -1.84 0.01", "O -0.41 -1.51 -1.84 0.01", "O 1.13 3.10 0.32 0.00", "O 1.13 -3.10 0.33 0.00", "O -1.33 1.52 1.39 0.00", "O -1.33 -1.52 1.39 0.00", "O 1.14 0.00 0.42 0.83"]}, "spin_on_all_atoms_by_element": {"HSE06": {"Ga": -0.01, "O": 1.0, "Zn": 0.01}, "DD-PBE0": {"Ga": -0.01, "O": 1.0, "Zn": 0.01}, "r²SCAN": {"Ga": -0.01, "O": 0.99, "Zn": 0.03}, "PBEsol": {"Ga": -0.01, "O": 0.97, "Zn": 0.04}}, "isotopes": {"⁶⁷Zn": {"I": "5/2", "γ/2π_MHz/T": 2.669, "Q_barn": 0.122, "natural_abundance_percent": 4.1, "tests_on_radicals": {"with s-like spin": {"all_electron_a_in_HSE06_MHz": 577, "VASP's_error_percent": {"HSE06": -2, "r²SCAN": -1, "PBEsol": 0}}, "VASP's_error_in_b_in_HSE06_percent": 3}}, "¹⁷O": {"I": "5/2", "γ/2π_MHz/T": -5.774, "Q_barn": -0.0256, "natural_abundance_percent": 0.038, "tests_on_radicals": {"with s-like spin": {"all_electron_a_in_HSE06_MHz": -275, "VASP's_error_percent": {"HSE06": 3, "r²SCAN": 15, "PBEsol": 6}}, "with pure p spin": {"all_electron_a_in_HSE06_MHz": -58.8, "VASP's_error_percent": {"HSE06": 5, "r²SCAN": 69, "PBEsol": 19}}, "VASP's_error_in_b_in_HSE06_percent": 2}}, "⁶⁹Ga": {"I": "3/2", "γ/2π_MHz/T": 10.248, "Q_barn": 0.171, "natural_abundance_percent": 60.108, "tests_on_radicals": {"with s-like spin": {"all_electron_a_in_HSE06_MHz": 1783, "VASP's_error_percent": {"HSE06": -1, "r²SCAN": -3, "PBEsol": 0}}, "with pure p spin": {"all_electron_a_in_HSE06_MHz": -310, "VASP's_error_percent": {"HSE06": 22, "r²SCAN": 31, "PBEsol": 5}}, "VASP's_error_in_b_in_HSE06_percent": -2}}}, "about_the_shells": "No symmetry was imposed on the runs. The approximate point group has those of the crystal's operations that keep the nearby atoms within 0.07 Å (0.2 Å in a flexible network, if its bonds match), and the main spins and their couplings within 15%, in HSE06 or on a mesh if one was run. Spins and tensors are averaged over it, since the supercell and its k-point often have less symmetry than the defect. Where they split like nuclei by more than that, the group found is too low. A shell is the nuclei of one element that lie about as far from the defect's middle and whose principal values match within about 5% of the largest, by symmetry or by chance. Its values are their mean, and its place, neighbours and axis are those of one of them. Only the defect's own atoms, those with the most spin and the most strongly coupled are given, and none that lies nearly as close to the defect's image in the next cell. The values are for one frozen structure, whose spin can be gathered on fewer atoms than ESR finds. A real centre that hops or tunnels between like distortions shows their average, and one on another of the host's sites may differ.", "approximate_point_group": "Cs", "shells": [{"nucleus": "⁶⁷Zn", "count": 2, "role": "the defect's own", "place_Å": "0.00 1.57 0.00", "from_the_nearest_atom_with_the_most_spin_Å": 1.99, "neighbours": "4 O at 1.89 to 1.99 Å", "spin_on_each_atom": {"HSE06": 0.005, "DD-PBE0": 0.005, "r²SCAN": 0.013, "PBEsol": 0.02}, "spin_in_its_sphere_in_HSE06": {"s": -0.004, "p": -0.006, "d": 0.014}, "isotropic_a_MHz": {"HSE06": -13.5, "DD-PBE0": -13.3, "r²SCAN": -14.4, "PBEsol": -12.9}, "axial_b_MHz": {"HSE06": -1.61, "DD-PBE0": -1.56, "r²SCAN": -2.5, "PBEsol": -2.94}, "principal_values_in_HSE06_MHz": [-16.7, -12.0, -11.7], "axis_of_b_in_HSE06": "0.61 0.79 0.08", "quadrupole_coupling_eQVzz/h_MHz": {"HSE06": 17.9, "DD-PBE0": 18.0, "r²SCAN": 16.7, "PBEsol": 14.4}, "η_in_HSE06": 0.64}, {"nucleus": "¹⁷O", "count": 1, "role": "the one with the most spin in HSE06", "place_Å": "1.14 0.00 0.42", "neighbours": "1 Ga at 1.97 Å and 2 Zn at 1.99 Å", "spin_on_each_atom": {"HSE06": 0.835, "DD-PBE0": 0.845, "r²SCAN": 0.741, "PBEsol": 0.604}, "spin_in_its_sphere_in_HSE06": {"s": 0.014, "p": 0.679}, "isotropic_a_MHz": {"HSE06": -62.6, "DD-PBE0": -63.8, "r²SCAN": -105, "PBEsol": -32.5}, "core's_part_of_a_in_HSE06_MHz": 109, "axial_b_MHz": {"HSE06": -127, "DD-PBE0": -128, "r²SCAN": -114, "PBEsol": -91.5}, "principal_values_in_HSE06_MHz": [-316, 64.8, 63.5], "axis_of_b_in_HSE06": "-0.22 0.00 0.98", "quadrupole_coupling_eQVzz/h_MHz": {"HSE06": -12.6, "DD-PBE0": -12.8, "r²SCAN": -10.5, "PBEsol": -7.13}, "η_in_HSE06": 0.28}, {"nucleus": "⁶⁹Ga", "count": 1, "place_Å": "3.09 0.00 0.66", "from_the_nearest_atom_with_the_most_spin_Å": 1.97, "neighbours": "6 O at 1.93 to 2.08 Å", "spin_on_each_atom": {"HSE06": -0.006, "DD-PBE0": -0.006, "r²SCAN": -0.006, "PBEsol": -0.004}, "spin_in_its_sphere_in_HSE06": {"s": -0.004, "p": -0.007, "d": 0.001}, "isotropic_a_MHz": {"HSE06": -67.0, "DD-PBE0": -66.6, "r²SCAN": -66.7, "PBEsol": -60.1}, "axial_b_MHz": {"HSE06": 0.56, "DD-PBE0": 0.58, "r²SCAN": 0.49, "PBEsol": 0.47}, "principal_values_in_HSE06_MHz": [-67.9, -67.2, -65.9], "axis_of_b_in_HSE06": "0.36 0.00 0.93", "quadrupole_coupling_eQVzz/h_MHz": {"HSE06": 11.3, "DD-PBE0": 11.3, "r²SCAN": 11.5, "PBEsol": 12.3}, "η_in_HSE06": 0.13}, {"nucleus": "¹⁷O", "count": 1, "place_Å": "0.53 -0.01 2.89", "from_the_nearest_atom_with_the_most_spin_Å": 2.55, "neighbours": "3 Ga at 1.85 to 1.99 Å", "spin_on_each_atom": {"HSE06": 0.094, "DD-PBE0": 0.089, "r²SCAN": 0.119, "PBEsol": 0.142}, "spin_in_its_sphere_in_HSE06": {"s": 0.004, "p": 0.085}, "isotropic_a_MHz": {"HSE06": -25.0, "DD-PBE0": -25.2, "r²SCAN": -29.6, "PBEsol": -18.8}, "core's_part_of_a_in_HSE06_MHz": 14.1, "axial_b_MHz": {"HSE06": -16.8, "DD-PBE0": -16.1, "r²SCAN": -20.4, "PBEsol": -22.9}, "principal_values_in_HSE06_MHz": [-58.7, -8.23, -8.19], "axis_of_b_in_HSE06": "-0.22 0.00 0.97", "quadrupole_coupling_eQVzz/h_MHz": {"HSE06": 4.23, "DD-PBE0": 4.31, "r²SCAN": 3.7, "PBEsol": 3.47}, "η_in_HSE06": 0.04}, {"nucleus": "⁶⁹Ga", "count": 2, "place_Å": "1.49 1.52 3.30", "from_the_nearest_atom_with_the_most_spin_Å": 3.28, "neighbours": "4 O at 1.83 to 1.86 Å", "spin_on_each_atom": {"HSE06": -0.002, "DD-PBE0": -0.002, "r²SCAN": -0.002, "PBEsol": -0.001}, "spin_in_its_sphere_in_HSE06": {"s": -0.001, "p": -0.001}, "isotropic_a_MHz": {"HSE06": -11.8, "DD-PBE0": -11.3, "r²SCAN": -16.5, "PBEsol": -17.1}, "axial_b_MHz": {"HSE06": 0.49, "DD-PBE0": 0.48, "r²SCAN": 0.57, "PBEsol": 0.62}, "principal_values_in_HSE06_MHz": [-12.3, -12.2, -10.8], "axis_of_b_in_HSE06": "-0.10 0.33 0.94", "quadrupole_coupling_eQVzz/h_MHz": {"HSE06": 14.8, "DD-PBE0": 14.8, "r²SCAN": 14.5, "PBEsol": 14.5}, "η_in_HSE06": 0.73}, {"nucleus": "⁶⁹Ga", "count": 1, "place_Å": "-1.46 0.00 2.70", "from_the_nearest_atom_with_the_most_spin_Å": 3.46, "neighbours": "6 O at 1.95 to 2.02 Å", "spin_on_each_atom": {"HSE06": -0.001, "DD-PBE0": -0.001, "r²SCAN": -0.001, "PBEsol": -0.001}, "spin_in_its_sphere_in_HSE06": {"p": -0.001}, "isotropic_a_MHz": {"HSE06": -7.21, "DD-PBE0": -6.92, "r²SCAN": -9.86, "PBEsol": -10.8}, "axial_b_MHz": {"HSE06": 0.43, "DD-PBE0": 0.43, "r²SCAN": 0.46, "PBEsol": 0.47}, "principal_values_in_HSE06_MHz": [-7.7, -7.58, -6.35], "axis_of_b_in_HSE06": "0.72 0.00 -0.69", "quadrupole_coupling_eQVzz/h_MHz": {"HSE06": -12.1, "DD-PBE0": -12.1, "r²SCAN": -11.6, "PBEsol": -11.5}, "η_in_HSE06": 0.52}, {"nucleus": "⁶⁹Ga", "count": 1, "place_Å": "-0.05 0.00 -2.92", "from_the_nearest_atom_with_the_most_spin_Å": 3.54, "neighbours": "6 O at 1.89 to 2.11 Å", "spin_on_each_atom": {"HSE06": -0.001, "DD-PBE0": -0.001, "r²SCAN": -0.001, "PBEsol": 0.0}, "isotropic_a_MHz": {"HSE06": -4.01, "DD-PBE0": -3.81, "r²SCAN": -6.39, "PBEsol": -7.13}, "axial_b_MHz": {"HSE06": 0.42, "DD-PBE0": 0.42, "r²SCAN": 0.44, "PBEsol": 0.46}, "principal_values_in_HSE06_MHz": [-4.45, -4.41, -3.17], "axis_of_b_in_HSE06": "0.40 0.00 0.92", "quadrupole_coupling_eQVzz/h_MHz": {"HSE06": -18.6, "DD-PBE0": -18.7, "r²SCAN": -17.7, "PBEsol": -17.6}, "η_in_HSE06": 0.39}, {"nucleus": "⁶⁹Ga", "count": 2, "place_Å": "2.86 -1.52 -2.28", "from_the_nearest_atom_with_the_most_spin_Å": 3.55, "neighbours": "4 O at 1.83 to 1.87 Å", "spin_on_each_atom": {"HSE06": -0.001, "DD-PBE0": -0.001, "r²SCAN": -0.001, "PBEsol": 0.0}, "isotropic_a_MHz": {"HSE06": -3.28, "DD-PBE0": -3.14, "r²SCAN": -5.07, "PBEsol": -5.93}, "axial_b_MHz": {"HSE06": 0.45, "DD-PBE0": 0.45, "r²SCAN": 0.5, "PBEsol": 0.53}, "principal_values_in_HSE06_MHz": [-3.75, -3.72, -2.37], "axis_of_b_in_HSE06": "-0.50 0.46 0.74", "quadrupole_coupling_eQVzz/h_MHz": {"HSE06": 14.7, "DD-PBE0": 14.7, "r²SCAN": 14.4, "PBEsol": 14.6}, "η_in_HSE06": 0.5}], "agreement_between_methods": {"about": "Each is against HSE06. The overlap is 1 − Σ|s − s′|/Σ(|s| + |s′|) over all atoms, and is 1 where their spins are the same. The counts and the mean are over the shells above that have a principal value of 5 MHz or more in HSE06, and the mean is of the changes' sizes, in the principal value whose axis lies nearest to that of HSE06's largest. DD-PBE0 has nearly HSE06's share of exact exchange in this host, so their agreement is little test.", "DD-PBE0": {"overlap_of_the_atoms'_spins": 0.99, "shells_with_the_same_sign_of_a": "6 of 6", "same_strongest_shell": true, "mean_change_in_the_largest_principal_value_percent": 2}, "r²SCAN": {"overlap_of_the_atoms'_spins": 0.91, "shells_with_the_same_sign_of_a": "6 of 6", "same_strongest_shell": true, "mean_change_in_the_largest_principal_value_percent": 19}, "PBEsol": {"overlap_of_the_atoms'_spins": 0.77, "shells_with_the_same_sign_of_a": "6 of 6", "same_strongest_shell": true, "mean_change_in_the_largest_principal_value_percent": 26}}, "host_crystal": {"space_group": "C2/m", "primitive_cell_Å": ["0.0000 3.0398 0.0000", "-1.3888 0.0000 5.6410", "6.1283 -1.5199 0.0022"], "supercell_matrix": [[-2, -2, -1], [-4, 1, 0], [1, -1, -2]], "nearest_image_Å": 12.6}, "run_times": ["a rough start in PBEsol or PBEsol+U, an HSE06 relaxation, and the couplings in HSE06 and then in the three other methods, in VASP (170 atoms): 7,273 s on 32 vCPUs (AMD EPYC)."]}